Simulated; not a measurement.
{"material": "amorphous SiO₂/largely crystalline HfO₂ with an oxide layer of 75% Po and 25% La", "family": "dipole layers between amorphous silica and largely crystalline hafnia", "design": {"dopant": "La", "codopant": "Po", "share": 75}, "added_cations_1e14_per_cm2": {"La": 1.81, "Po": 5.44}, "method": "Learned potentials made this structure. NEP89 quenched the two films, and PET-MAD relaxed them, and then, with every mass set to 25 u, melted the middle of the stack at 5000 K, held it at 3200 K for 4.5 ps, cooled it to 1400 K in 9 ps and then to 100 K, and relaxed it. r²SCAN at 500 eV (PAW, Γ point, dipole correction) then relaxed it for up to 12 steps, towards 0.12 eV/Å. Atoms tagged 0 stayed where the potentials put them, and those tagged 2 moved as one body. The undoped stacks' and crystalline oxides' values were calculated beforehand in the DFT code, with the same PAW files. A threshold shift is the vacuum step of a blank, which is the same stack with a layer of HfO₂, less this stack's.", "check_against_measurements": "This method missed its check: for six elements, differences between mean shifts were 0.32 V off, where 0.25 was allowed and predicting no change gives 0.44. That supports a large change's direction, and not its size. The other quantities are unchecked. No measured shift was compared for Po.", "limits": "There is no silicon channel, gate metal or fixed charge, and the layer was put at the interface by hand. The potentials have no explicit long-range electrostatics. PET-MAD's energies favour large dipoles more than r²SCAN's do, so it probably exaggerates differences between layers. The slab's free faces can set its gap. The melt's height is fixed by an assumed volume for each oxide, which the added thickness mostly repeats.", "note": "This is one small glass. Its step scatters from glass to glass by 0.6 to 1.2 V, depending on the layer, so only the mean of many is a prediction. A state's shares are as the DFT code divides it among the atoms, and another division would give other shares.", "zero_of_the_shifts": "The blank only adds HfO₂ to HfO₂, which should shift nothing, yet its vacuum step lies 0.26 ± 0.05 V from that of the stack with no layer, for an unknown cause. So the zero of these shifts is unsure by about that much, and those from the blank were mostly more negative than the measured ones.", "threshold_shift_of_all_cells_V": {"mean": -0.697, "standard_error": 0.066, "cells": 127, "mean_from_the_stack_with_no_layer": -0.438}, "r2SCAN": {"vacuum_step_hafnia_less_silica_eV": -3.021, "slab_gap_eV": 1.584, "highest_filled_state_shares": {"O": 0.95, "Si": 0.04, "Hf": 0.0, "Po": 0.02, "La": 0.0}, "lowest_empty_state_shares": {"O": 0.45, "Si": 0.0, "Hf": 0.04, "Po": 0.5, "La": 0.01}, "threshold_shift_V": 1.404, "largest_force_left_eV_per_angstrom": 0.14, "dopants": {"La": {"effective_coordination_number": 6.59, "oxygen_bond_angstrom": 2.51, "share_of_its_oxygens_on_Si": 0.0, "share_of_its_oxygens_on_Hf": 0.93}, "Po": {"effective_coordination_number": 3.69, "oxygen_bond_angstrom": 2.08, "share_of_its_oxygens_on_Si": 0.32, "share_of_its_oxygens_on_Hf": 0.53}}, "Si_O_Si_bridges": 46, "oxygens_on_one_Si": 6, "O_O_bonds": 0}, "structure_from_the_learned_potentials": {"cell_angstrom": [10.5, 10.5, 30.0], "elements": "O O O O Si O Si O O O O O Si O O Si Si Si O Si Si O O O Si O Si O O Si O O O Si O O O O O Si Si O O Si O O O O O Si Si O O O O O O Si Si O Si O O O Si Si O O Si O O Si O O Hf Hf O O O O O O O O O Hf Hf O Hf O Hf Hf Hf Hf O O Hf O Hf O O O O O O O O Hf Hf O Hf Hf Hf O O O Hf O O O O O O Hf O Hf O O O O O O Hf Hf O O O Hf O O O O Hf Hf O O O O O Po Po O O O O O Po Po O Po O La Po La O O O", "tags": "10110000110111101011100100001110110111110001000101110100000011100101001011211212112221121211122221221211121222221122222121121111121221211112221211111111111111111111111", "positions_angstrom": [[4.322, 8.756, 9.821], [8.443, 6.073, 7.987], [6.756, 5.584, 12.586], [3.595, 10.158, 11.648], [9.724, 2.888, 8.468], [2.887, 0.908, 8.173], [4.263, 3.494, 7.14], [10.034, 6.24, 5.977], [0.773, 9.18, 10.325], [0.19, 2.489, 11.921], [4.219, 4.968, 6.474], [9.572, 6.523, 10.583], [3.517, 1.793, 9.367], [5.154, 6.421, 10.625], [1.41, 6.452, 13.067], [7.697, 0.242, 5.998], [1.786, 2.757, 11.698], [8.454, 5.959, 6.354], [5.917, 10.262, 12.11], [2.512, 5.826, 12.026], [5.366, 6.321, 12.243], [3.634, 6.554, 8.335], [2.22, 6.694, 6.171], [9.507, 0.148, 11.6], [1.938, 1.7, 7.086], [7.77, 4.581, 5.763], [6.352, 8.117, 6.257], [4.83, 7.526, 6.113], [7.79, 5.027, 10.431], [5.064, 10.056, 10.632], [8.205, 2.331, 12.253], [3.028, 2.708, 6.384], [8.92, 8.842, 9.141], [8.986, 5.556, 9.433], [8.655, 2.882, 7.281], [9.217, 1.947, 9.707], [7.63, 7.695, 11.527], [3.945, 5.68, 12.809], [2.25, 2.075, 10.345], [9.373, 1.728, 11.28], [7.491, 9.409, 8.641], [9.236, 10.458, 5.554], [0.541, 7.594, 8.072], [0.201, 9.564, 11.792], [6.641, 9.567, 5.525], [3.904, 3.24, 8.733], [10.012, 4.357, 9.103], [6.58, 9.849, 9.87], [6.643, 8.289, 7.84], [3.958, 7.19, 9.82], [8.158, 6.099, 11.682], [3.351, 0.11, 14.407], [7.672, 0.173, 7.632], [10.041, 8.35, 12.613], [0.144, 10.117, 7.839], [0.609, 8.67, 5.67], [5.844, 3.1, 6.969], [0.024, 8.908, 8.92], [0.727, 7.261, 6.471], [7.322, 1.73, 5.446], [10.387, 6.984, 13.414], [2.013, 4.328, 11.729], [2.635, 6.78, 10.738], [1.306, 0.767, 5.914], [0.179, 10.134, 6.209], [2.825, 0.283, 12.853], [0.671, 2.4, 7.887], [9.229, 5.907, 13.035], [3.73, 6.478, 6.738], [7.495, 7.1, 5.711], [4.774, 1.055, 9.984], [7.357, 3.101, 6.352], [1.681, 8.748, 17.048], [2.769, 2.879, 20.038], [7.355, 7.145, 24.126], [1.125, 3.782, 20.411], [2.795, 3.374, 17.324], [8.503, 1.895, 24.554], [7.268, 5.674, 20.231], [8.829, 3.646, 22.741], [4.956, 10.436, 18.635], [10.383, 1.867, 20.842], [3.253, 5.392, 24.552], [0.855, 3.642, 22.548], [0.816, 8.894, 24.507], [3.765, 1.902, 18.577], [0.764, 4.107, 16.883], [8.504, 8.893, 24.554], [6.149, 3.865, 20.4], [6.104, 3.647, 22.542], [6.014, 7.278, 20.419], [8.196, 5.662, 18.376], [0.623, 7.005, 20.312], [7.355, 3.645, 24.128], [3.259, 8.899, 24.55], [6.062, 8.896, 24.495], [4.695, 8.897, 23.021], [7.319, 8.883, 20.611], [9.946, 8.896, 23.032], [3.258, 1.896, 24.55], [7.175, 2.832, 15.081], [3.574, 3.645, 22.733], [9.684, 7.171, 18.933], [1.83, 5.548, 19.528], [1.96, 8.528, 19.885], [3.579, 7.146, 22.741], [9.504, 4.98, 17.045], [4.694, 1.897, 23.021], [7.358, 0.144, 24.127], [0.814, 1.897, 24.509], [9.946, 1.896, 23.033], [2.108, 3.644, 24.131], [5.999, 0.028, 20.419], [5.119, 3.516, 18.756], [8.827, 7.148, 22.736], [6.058, 5.396, 24.498], [2.108, 7.145, 24.132], [6.105, 7.144, 22.54], [0.857, 7.148, 22.547], [7.776, 0.595, 19.557], [3.578, 0.148, 22.734], [10.313, 0.093, 18.799], [2.514, 0.851, 16.976], [2.113, 0.145, 24.133], [2.652, 0.348, 19.446], [8.708, 9.084, 19.125], [2.0, 5.726, 16.397], [0.286, 3.205, 18.651], [5.28, 1.899, 20.815], [0.81, 5.4, 24.499], [4.553, 7.482, 19.044], [8.5, 5.398, 24.551], [4.692, 5.395, 23.023], [3.36, 9.04, 18.486], [6.062, 1.898, 24.494], [7.316, 7.63, 18.538], [10.209, 5.303, 20.967], [9.118, 2.02, 19.138], [10.11, 8.927, 20.865], [8.831, 0.145, 22.742], [0.857, 0.144, 22.552], [6.106, 0.144, 22.541], [1.011, 10.432, 20.424], [9.942, 5.398, 23.027], [0.083, 7.45, 14.978], [7.376, 7.556, 14.992], [1.298, 10.17, 12.828], [6.445, 5.815, 17.172], [2.61, 1.951, 12.858], [6.314, 7.82, 16.615], [3.267, 1.986, 15.466], [7.91, 3.578, 19.249], [4.977, 1.769, 16.569], [8.818, 1.847, 17.146], [0.59, 2.674, 15.548], [4.797, 8.982, 20.988], [7.058, 8.892, 13.02], [2.214, 7.531, 15.468], [5.334, 7.777, 13.031], [8.959, 2.922, 14.086], [4.865, 5.399, 20.869], [0.132, 0.093, 16.384], [7.234, 1.034, 16.159], [3.871, 5.397, 18.15], [3.978, 7.715, 16.702], [8.419, 9.64, 17.129], [8.879, 0.886, 14.703]]}, "structure_after_r2SCAN": {"cell_angstrom": [10.5, 10.5, 30.0], "elements": "O O O O Si O Si O O O O O Si O O Si Si Si O Si Si O O O Si O Si O O Si O O O Si O O O O O Si Si O O Si O O O O O Si Si O O O O O O Si Si O Si O O O Si Si O O Si O O Si O O Hf Hf O O O O O O O O O Hf Hf O Hf O Hf Hf Hf Hf O O Hf O Hf O O O O O O O O Hf Hf O Hf Hf Hf O O O Hf O O O O O O Hf O Hf O O O O O O Hf Hf O O O Hf O O O O Hf Hf O O O O O Po Po O O O O O Po Po O Po O La Po La O O O", "tags": "10110000110111101011100100001110110111110001000101110100000011100101001011211212112221121211122221221211121222221122222121121111121221211112221211111111111111111111111", "positions_angstrom": [[4.314, 8.746, 9.871], [8.443, 6.073, 7.987], [6.709, 5.512, 12.572], [3.557, 10.174, 11.688], [9.724, 2.888, 8.468], [2.887, 0.908, 8.173], [4.263, 3.494, 7.14], [10.034, 6.24, 5.977], [0.764, 9.19, 10.337], [0.146, 2.484, 11.907], [4.219, 4.968, 6.474], [9.533, 6.484, 10.589], [3.51, 1.795, 9.363], [5.117, 6.384, 10.631], [1.347, 6.446, 12.989], [7.697, 0.242, 5.998], [1.744, 2.745, 11.682], [8.454, 5.959, 6.354], [5.89, 10.25, 12.132], [2.477, 5.812, 11.984], [5.331, 6.29, 12.246], [3.634, 6.554, 8.335], [2.22, 6.694, 6.171], [9.473, 0.151, 11.619], [1.938, 1.7, 7.086], [7.77, 4.581, 5.763], [6.352, 8.117, 6.257], [4.83, 7.526, 6.113], [7.759, 4.976, 10.395], [5.055, 10.061, 10.647], [8.131, 2.351, 12.144], [3.028, 2.708, 6.384], [8.92, 8.849, 9.165], [8.964, 5.534, 9.42], [8.655, 2.882, 7.281], [9.223, 1.916, 9.677], [7.531, 7.618, 11.456], [3.887, 5.679, 12.812], [2.24, 2.062, 10.347], [9.346, 1.718, 11.244], [7.491, 9.409, 8.641], [9.236, 10.458, 5.554], [0.541, 7.594, 8.072], [0.16, 9.558, 11.789], [6.641, 9.567, 5.525], [3.904, 3.24, 8.733], [10.012, 4.357, 9.103], [6.581, 9.846, 9.884], [6.643, 8.289, 7.84], [3.949, 7.183, 9.812], [8.102, 6.053, 11.634], [3.282, 0.139, 14.445], [7.672, 0.173, 7.632], [9.963, 8.336, 12.571], [0.144, 10.117, 7.839], [0.609, 8.67, 5.67], [5.844, 3.1, 6.969], [0.024, 8.908, 8.92], [0.727, 7.261, 6.471], [7.322, 1.73, 5.446], [10.323, 6.957, 13.348], [1.978, 4.312, 11.71], [2.612, 6.773, 10.71], [1.306, 0.767, 5.914], [0.179, 10.134, 6.209], [2.77, 0.288, 12.879], [0.671, 2.4, 7.887], [9.159, 5.873, 13.012], [3.73, 6.478, 6.738], [7.495, 7.1, 5.711], [4.754, 1.059, 10.01], [7.357, 3.101, 6.352], [1.65, 8.898, 16.813], [2.736, 3.15, 19.972], [7.318, 7.384, 23.999], [1.057, 3.999, 20.292], [2.797, 3.469, 17.241], [8.466, 2.134, 24.427], [7.237, 5.933, 20.089], [8.792, 3.885, 22.614], [4.967, 10.652, 18.541], [10.324, 2.094, 20.721], [3.216, 5.63, 24.424], [0.819, 3.881, 22.421], [0.78, 9.133, 24.379], [3.816, 2.128, 18.615], [0.762, 4.213, 16.766], [8.468, 9.132, 24.427], [6.139, 4.125, 20.284], [6.067, 3.886, 22.414], [5.948, 7.52, 20.26], [8.177, 5.887, 18.254], [0.588, 7.235, 20.173], [7.319, 3.884, 24.0], [3.222, 9.137, 24.423], [6.026, 9.135, 24.368], [4.658, 9.136, 22.894], [7.293, 9.087, 20.476], [9.91, 9.134, 22.905], [3.221, 2.134, 24.423], [6.935, 2.801, 14.782], [3.538, 3.884, 22.606], [9.645, 7.393, 18.805], [1.762, 5.761, 19.382], [1.874, 8.764, 19.634], [3.542, 7.385, 22.614], [9.498, 5.091, 16.99], [4.658, 2.136, 22.893], [7.322, 0.383, 24.0], [0.777, 2.136, 24.382], [9.909, 2.135, 22.906], [2.071, 3.883, 24.004], [5.993, 0.241, 20.304], [5.115, 3.777, 18.651], [8.791, 7.387, 22.608], [6.021, 5.635, 24.371], [2.071, 7.384, 24.004], [6.068, 7.383, 22.412], [0.82, 7.387, 22.42], [7.771, 0.799, 19.45], [3.541, 0.387, 22.607], [10.314, 0.352, 18.65], [2.659, 0.878, 17.046], [2.076, 0.384, 24.005], [2.706, 0.56, 19.511], [8.678, 9.309, 18.992], [1.985, 5.817, 16.239], [0.284, 3.346, 18.534], [5.221, 2.125, 20.645], [0.774, 5.638, 24.372], [4.512, 7.786, 18.844], [8.464, 5.637, 24.423], [4.655, 5.634, 22.896], [3.275, 9.349, 18.293], [6.025, 2.137, 24.367], [7.284, 7.878, 18.372], [10.167, 5.541, 20.835], [9.066, 2.239, 18.966], [10.083, 9.163, 20.732], [8.794, 0.384, 22.614], [0.82, 0.383, 22.424], [6.069, 0.383, 22.414], [0.961, 10.686, 20.3], [9.905, 5.637, 22.899], [0.038, 7.408, 14.906], [7.344, 7.726, 14.973], [1.25, 10.129, 12.868], [6.384, 5.978, 17.121], [2.525, 1.95, 12.882], [6.182, 7.959, 16.522], [3.289, 2.026, 15.499], [7.909, 3.81, 19.212], [5.05, 1.937, 16.539], [8.554, 2.14, 17.005], [0.632, 2.666, 15.572], [4.78, 9.202, 20.873], [7.05, 8.851, 12.93], [2.148, 7.619, 15.298], [5.33, 7.74, 13.051], [8.747, 2.988, 13.946], [4.836, 5.664, 20.725], [0.088, 0.266, 16.226], [7.132, 1.114, 16.03], [3.802, 5.616, 18.035], [3.938, 7.737, 16.478], [8.459, 9.903, 17.019], [8.863, 1.014, 14.599]]}, "run_times": ["melt and quench of 2 cells with the learned potential PET-MAD, 64 runs (167 atoms): 2,121 to 5,614 s each on 4 vCPUs (AMD EPYC, Intel Xeon).", "r²SCAN relaxation, 128 runs (167 atoms): 525 to 2,650 s each on 16 vCPUs (AMD EPYC, Intel Xeon).", "HSE06 single point, 4 runs (167 atoms): 605 to 1,013 s each on 16 vCPUs (AMD EPYC)."]}